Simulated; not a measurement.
{"reaction": "[La(C₂H₃O₂)(H₂O)₈]²⁺ ⇌ [La(C₂H₃O₂)(OH)(H₂O)₇]⁺ + H⁺", "what": "Loss of a proton from La(III) with 1 × acetate, at a net charge of +2", "ligand": {"name": "acetate", "as_a_neutral_molecule": "C₂H₄O₂", "SMILES_without_its_movable_protons,_and_with_its_donors_numbered": "[O-:1]C(C)=[O:2]"}, "about": "An equilibrium in water at 25 °C and infinite dilution, of the sort that decides what wet etches, cleans and polishes dissolve and keep in solution. A complex here has one central atom, and is given in its lowest form found, with whatever number of bound waters that has. Ions and ligands are crossed to fill series, so many of these species would really precipitate, polymerise or react further, or form too slowly to be seen, and none of that is considered.", "series": ["Loss of a proton from M(III) with 1 × acetate, at a net charge of +2", "Loss of a proton from La(III) with 1 × L, at a net charge of +2", "Loss of a proton from La(III) with n × acetate, at a net charge of +3 − n", "Loss of a proton from La(III) with 1 × acetate, at a net charge of q"], "method": {"solvent": "There are two models of the water, both inside a continuum. The fuller one gives each solute 12 explicit outer waters, beyond any that are bound to its centre. The other has no outer waters. The continuum has no hydrogen bonds, and hydrates small or highly charged ions too weakly, so without outer waters a reaction that neutralises charge is often too favourable by many powers of ten.", "structures": "The learned potential OrbMol-v2, with a cheap continuum and corrections from DFT, searched the number of bound waters, the donors, the protons' places, the shape and the conformation. The lowest forms were then relaxed in B3LYP-D4 by PySCF, in C-PCM water with SMD's radii, with def2-SVP on H to F, def2-TZVP on heavier atoms (less the main groups' f functions), and diffuse functions on N, chalcogens and halogens. They were ranked by their free energy in ωB97M-V, the main method, less 8 kJ/mol for each bound water, which is our estimate of its gain from outer waters. The lowest was given outer waters, as were any close second and any likely form with one or two more bound waters, which may last only among outer ones. The lowest of those was then taken, by that method and the potential's vibrations, or by DFT's own where those were in doubt. It's used in every method. The model with no outer waters uses the form from which that cluster was begun, which needn't be its own lowest. Except under its clusters, a species is described below as it is with no outer waters.", "outer_waters": "The learned potential searched about 250 arrangements of the outer waters on that form, and B3LYP-D4 relaxed the whole of the likeliest cluster in which the solute keeps its protons and ligands. Its vibrations are from one-sided differences of DFT's forces, less the potential's estimate of their anharmonic error. A solute X has the chemical potential of X(H₂O)₁₂, less that of (H₂O)₁₂ at a twelfth of the liquid's concentration. One minimum so stands for the liquid's many arrangements. Bound waters may come off as it relaxes, which leaves more than 12 outer ones, and those further ones are subtracted at water's own chemical potential. The solute's conformation isn't searched again among the waters, so it may keep an inner hydrogen bond that they would really open. A free ligand, or an ion with only water's ligands, usually has the mean of two or three independent searches. Any CCSD(T) value with outer waters is ωB97M-V's, plus what CCSD(T) changes in the reaction without them, in which each proton is for this counted as H₃O⁺ less H₂O. There is none if a species has another form among the waters.", "free_energies": "All methods share the terms for nuclear motion: a rigid rotor with B3LYP-D4's unscaled harmonic vibrations, from differences of its forces, with Grimme's free-rotor entropy for modes under about 100 cm⁻¹. Small imaginary wavenumbers, which waters' nearly free turns often give, count as real. The terms include the spin's multiplicity and the symmetry number, which for a complex and its clusters is that of its donors on the nearest ideal polyhedron, halved if it's chiral and its ligand isn't. A linear complex has the whole molecule's, if that is larger. Other forms, conformers and orbital degeneracy aren't counted. Solutes are at 1 mol/L, and water is the pure liquid.", "stand_ins": "So it searched again, with a closed-shell element standing in for the centre, for the forms and outer waters of [La(C₂H₃O₂)(H₂O)₈]²⁺, and for the forms and outer waters of [La(C₂H₃O₂)(OH)(H₂O)₇]⁺. DFT relaxed both results with the real element, and the second was taken if it was clearly lower or a new form.", "energies": "Final energies are single points by PySCF, in the def2-TZVPD basis with density fitting, in SMD's continuum of water at 25 °C, with SMD18's radii for Br and I and at least 2 Å for each metal. Elements past Kr have def2's scalar-relativistic core potentials, and there is no other relativity, no spin–orbit coupling and no counterpoise correction. The second continuum is C-PCM, with 1.2 times the van der Waals radii (1.32 Å for H, and at least 2.4 Å for metals) and no surface tensions. The values in a vacuum are on the same structures. There most ions with two or more negative charges don't bind their last electrons, which only the basis holds in.", "water": "With outer waters, a water molecule's chemical potential is the step from (H₂O)₁₂ to (H₂O)₁₃, by the means of about 16 searches of each. Without them, it's that of one molecule in the continuum, at 55.34 mol/L.", "protons": "With outer waters, the proton's chemical potential is calculated, as the step from (H₂O)₁₂ to H⁺(H₂O)₁₂. Without them it isn't calculated: its hydration free energy is −1112.5 kJ/mol, which Tissandier and colleagues derived from measurements (as given by Kelly, Cramer and Truhlar, J. Phys. Chem. B 111, 408).", "properties": "Charges, spins and Wiberg's bond orders are of ωB97M-V's orbitals in SMD, in intrinsic atomic orbitals that are built on the free atoms' Hartree–Fock orbitals. The frontier levels are that calculation's too, where the lowest empty one is often a diffuse state, and the dipole is about the centre of mass.", "tests": "Of 464 species that were searched again with twice the starts, 13 came out over 14 kJ/mol lower with outer waters, which is 2.5 powers of ten in a constant, and 13 as much higher. The largest fall was 25 kJ/mol. Of 925 searches of outer waters on ions that had several, 1 ended over 25 kJ/mol above their middle one, or the lower of two. Such a stray is left out, but wouldn't be noticed in a complex with a ligand, which nearly always has only one. In 189 reactions with no outer waters, ωB97M-V/def2-QZVPPD was 2.9 kJ/mol from the main method on average (4.2% of their free energies' mean size). In 189 reactions with no outer waters, ωB97M-V by Psi4 was 0.9 kJ/mol from the main method on average (1.3% of their free energies' mean size).", "runs": "The runs below include those on rival forms, whose warnings needn't apply to the forms that are used."}, "results": [{"model": "with 12 outer waters", "equation": "[La(C₂H₃O₂)(H₂O)₈]²⁺ ⇌ [La(C₂H₃O₂)(OH)(H₂O)₇]⁺ + H⁺", "known_error": "Against 183 pKa values of complexes and oxoacids that were measured, or follow from measured constants, ωB97M-V's values with 12 outer waters were 1.6 powers of ten off on average (26% of their mean size), with a mean error of −0.3. The other methods' average misses were: PBE0-D3(BJ) 2.2, r²SCAN-D4 2.6, CCSD(T) 2.1 (on 81). Between like-charged cases that differ only in the ion or the ligand, the 1548 changes were off by 55% of their measured mean size, and 90% of the 1221 of a power of ten or more had the right sign. Within one oxidation state, the 563 changes were off by 80% of their measured mean size, and 85% of the 362 of a power of ten or more had the right sign. The check of ωB97M-V, whose marks were 2 powers of ten, 50% and 85%, was missed. For the 27 with this case's charges, the mean error was −0.4, with a standard deviation of 1.6. Too few have this ion or this ligand to give an error for those.", "scatter": "Independent searches of one solute's outer waters scatter by about 6 kJ/mol, which here is a standard deviation of about 1.4 in the value.", "pKa": {"ωB97M-V": 8.8, "PBE0-D3(BJ)": 8.5, "r²SCAN-D4": 6.7}, "agreement": "The 3 methods agree in sign, and span 2.1, or 24% of ωB97M-V's value. They share the structures and the model of the water, whose errors aren't in that spread."}, {"model": "with no outer waters", "equation": "[La(C₂H₃O₂)(H₂O)₈]²⁺ ⇌ [La(C₂H₃O₂)(OH)(H₂O)₇]⁺ + H⁺", "known_error": "Against 184 pKa values of complexes and oxoacids that were measured, or follow from measured constants, ωB97M-V's values with no outer waters were 3.7 powers of ten off on average (61% of their mean size), with a mean error of −1.6. The other methods' average misses were: PBE0-D3(BJ) 3.7, r²SCAN-D4 3.6, LC-ωPBE-D3(BJ) 3.8, CCSD(T) 4.3 (on 98). Between like-charged cases that differ only in the ion or the ligand, the 1583 changes were off by 91% of their measured mean size, and 87% of the 1256 of a power of ten or more had the right sign. Within one oxidation state, the 564 changes were off by 118% of their measured mean size, and 85% of the 363 of a power of ten or more had the right sign. The check of ωB97M-V, whose marks were 2 powers of ten, 50% and 85%, was missed. For the 27 with this case's charges, the mean error was −3.1, with a standard deviation of 2.6. Too few have this ion or this ligand to give an error for those.", "pKa": {"ωB97M-V": 11.9, "PBE0-D3(BJ)": 13.3, "r²SCAN-D4": 12.0, "LC-ωPBE-D3(BJ)": 14.3}, "agreement": "The 4 methods agree in sign, and span 2.4, or 20% of ωB97M-V's value. They share the structures and the model of the water, whose errors aren't in that spread.", "in_another_continuum": {"ωB97M-V in C-PCM": 8.5}}], "free_energy's_parts_kJ_per_mol": {"ωB97M-V energy in a vacuum": 671.1, "ωB97M-V SMD solvation": 554.4, "the protons' cited hydration": -1112.5, "B3LYP-D4 nuclear motion, with spin and symmetry": -44.8, "total with no outer waters": 68.1, "ωB97M-V change to the model with outer waters": -17.6, "total with 12 outer waters": 50.5}, "species": [{"species": "[La(C₂H₃O₂)(H₂O)₈]²⁺", "spin": "singlet", "coordination_number": 9, "shape": "tricapped trigonal prismatic", "bonds_to_the_centre": [{"donor": "carboxyl O of C₂H₃O₂", "B3LYP-D4_lengths_Å": [2.588], "ωB97M-V_bond_orders": [0.3]}, {"donor": "H₂O", "B3LYP-D4_lengths_Å": [2.646, 2.653, 2.655, 2.655, 2.66, 2.668, 2.67, 2.69], "ωB97M-V_bond_orders": [0.26, 0.24, 0.25, 0.25, 0.24, 0.24, 0.24, 0.23]}], "ωB97M-V_charges_e": {"La": 1.71, "C₂H₃O₂": -0.65, "H₂O, on average": 0.12}, "most_positive_proton": {"on": "O", "ωB97M-V_charge_e": 0.426, "B3LYP-D4_bond_length_Å": 0.97}, "ωB97M-V_levels_eV": {"highest filled": -10.311, "lowest empty": 0.279}, "ωB97M-V_dipole_D": 15.79, "ωB97M-V_SMD_solvation_energy_kJ_per_mol": -938.6, "B3LYP-D4_zero_point_energy_kJ_per_mol": 630.3, "symmetry_number": 2, "searched": {"relaxations by the learned potential": 704, "constitutions ranked by DFT": 85, "forms that DFT began to relax": 21}, "other_forms": [{"form": "[La(C₂H₃O₂)(H₂O)₇]²⁺", "spin": "singlet", "shape": "tricapped trigonal prismatic", "donors": {"carboxyl O of C₂H₃O₂": 2, "H₂O": 7}, "free_energy_above_it_with_no_outer_waters_kJ_per_mol": {"ωB97M-V": -8.0, "PBE0-D3(BJ)": -5.1, "r²SCAN-D4": -3.6, "LC-ωPBE-D3(BJ)": -11.1}}, {"form": "[La(C₂H₃O₂)(H₂O)₇]²⁺", "spin": "singlet", "shape": "dodecahedral", "donors": {"carboxyl O of C₂H₃O₂": 1, "H₂O": 7}, "free_energy_above_it_with_no_outer_waters_kJ_per_mol": {"ωB97M-V": 5.2, "PBE0-D3(BJ)": 1.6, "r²SCAN-D4": 7.6, "LC-ωPBE-D3(BJ)": -0.1}}], "B3LYP-D4_harmonic_wavenumbers_cm⁻¹": "12 17 33 36 41 54 67 68 77 79 81 85 91 101 103 113 115 120 123 129 138 144 150 180 192 198 203 206 211 219 230 232 240 242 252 255 264 268 295 321 326 340 365 367 373 379 389 449 470 485 495 623 655 797 860 957 1019 1049 1344 1399 1425 1465 1524 1557 1559 1561 1563 1565 1567 1596 1605 3042 3123 3160 3370 3416 3706 3759 3760 3760 3761 3762 3812 3812 3820 3838 3839 3840 3842 3842", "B3LYP-D4_atoms_Å": "La 0.000 0.000 0.000; O -1.972 1.438 0.863; C -2.061 2.220 1.859; C -3.383 2.902 2.132; O -1.093 2.442 2.649; H -3.821 2.464 3.044; H -4.087 2.775 1.299; H -3.220 3.972 2.330; O 2.413 -0.829 0.734; O 0.968 2.326 0.837; O 1.879 0.890 -1.647; O 0.099 -0.030 2.666; O -2.469 -1.035 -0.262; O -0.103 -2.517 0.854; O -1.125 1.455 -1.935; O 0.122 -1.555 -2.137; H 2.590 -0.826 1.688; H 3.126 -0.304 0.337; H 0.362 2.509 1.596; H 1.862 2.299 1.211; H 1.819 0.572 -2.562; H 1.919 1.857 -1.717; H -0.481 -0.688 3.079; H -0.312 0.848 2.860; H -2.971 -0.251 0.023; H -2.762 -1.213 -1.169; H -0.834 -3.042 0.492; H 0.694 -3.051 0.706; H -1.070 1.111 -2.840; H -2.068 1.625 -1.781; H -0.398 -2.373 -2.099; H -0.107 -1.148 -2.988", "forms_compared_with_outer_waters": {"about": "Each is from its own search, and as DFT left it. Their free energies are by ωB97M-V and the learned potential's vibrations, and are unsure by about 10 kJ/mol. ", "forms": [{"form": "[La(C₂H₃O₂)(H₂O)₈]²⁺", "spin": "singlet", "shape": "capped square antiprismatic", "donors": {"carboxyl O of C₂H₃O₂": 1, "H₂O": 8}, "free_energy_kJ_per_mol": 0}, {"form": "[La(C₂H₃O₂)(H₂O)₇]²⁺", "spin": "singlet", "shape": "capped square antiprismatic", "donors": {"carboxyl O of C₂H₃O₂": 2, "H₂O": 7}, "free_energy_kJ_per_mol": 20}]}, "its_clusters_with_outer_waters": [{"hydrogen_bonds_given_to_the_outer_waters": 11, "hydrogen_bonds_taken_from_them": 5, "ωB97M-V_charge_on_them_e": 0.43, "B3LYP-D4_bonds_to_the_centre_Å": {"carboxyl O of C₂H₃O₂": [2.628], "H₂O": [2.629, 2.644, 2.648, 2.662, 2.677, 2.683, 2.701, 2.739]}, "ωB97M-V_chemical_potential_less_that_with_no_outer_waters_kJ_per_mol": 2.6}], "the_first_cluster's_B3LYP-D4_atoms_Å": "La 0.000 0.000 0.000; O -1.903 1.547 0.945; C -2.121 2.017 2.102; C -3.302 2.944 2.294; O -1.372 1.775 3.099; H -3.757 2.798 3.284; H -4.051 2.809 1.503; H -2.930 3.981 2.248; O 2.448 -1.006 0.444; O 0.990 1.907 1.596; O 1.773 1.605 -1.336; O -0.259 -0.622 2.557; O -2.468 -0.951 -0.133; O -0.131 -2.692 0.171; O -1.272 1.535 -1.764; O 0.437 -0.952 -2.412; H 2.509 -1.120 1.428; H 3.165 -0.371 0.216; H 0.324 1.948 2.317; H 1.875 1.754 2.020; H 1.675 1.514 -2.296; H 1.515 2.537 -1.116; H -0.723 -1.448 2.806; H -0.740 0.162 2.926; H -3.001 -0.161 0.048; H -2.817 -1.336 -0.972; H -0.714 -3.130 -0.490; H 0.757 -3.093 0.004; H -1.601 1.020 -2.537; H -2.056 1.822 -1.268; H 0.687 -1.886 -2.589; H -0.290 -0.740 -3.038; O 3.111 -5.206 1.672; H 4.056 -5.194 1.889; H 2.667 -4.758 2.432; O -0.753 -3.320 2.732; H -0.601 -3.211 1.757; H -1.509 -3.918 2.825; O 4.153 1.075 -0.125; H 3.411 1.390 -0.696; H 4.942 1.038 -0.686; O 3.472 1.392 2.591; H 3.876 1.290 1.703; H 3.296 0.478 2.892; O -3.202 -2.136 -2.495; H -4.092 -2.478 -2.664; H -2.611 -2.925 -2.385; O 2.355 -1.159 3.163; H 2.308 -2.102 3.435; H 1.409 -0.892 3.080; O 1.139 -3.611 -2.790; H 1.651 -3.915 -3.553; H 1.713 -3.731 -1.993; O 2.414 -3.584 -0.412; H 2.644 -2.666 -0.136; H 2.724 -4.185 0.311; O 0.957 3.933 -0.225; H 0.955 3.345 0.570; H 1.645 4.593 -0.055; O -1.838 -0.202 -3.792; H -2.447 -0.914 -3.474; H -2.025 -0.067 -4.733; O -1.391 -4.044 -1.921; H -1.619 -4.978 -1.802; H -0.512 -4.030 -2.374; O 1.773 -3.841 3.652; H 1.768 -4.219 4.544; H 0.821 -3.743 3.394"}, {"species": "[La(C₂H₃O₂)(OH)(H₂O)₇]⁺", "spin": "singlet", "coordination_number": 9, "shape": "capped square antiprismatic", "bonds_to_the_centre": [{"donor": "carboxyl O of C₂H₃O₂", "B3LYP-D4_lengths_Å": [2.572], "ωB97M-V_bond_orders": [0.32]}, {"donor": "OH", "B3LYP-D4_lengths_Å": [2.508], "ωB97M-V_bond_orders": [0.37]}, {"donor": "H₂O", "B3LYP-D4_lengths_Å": [2.657, 2.658, 2.66, 2.668, 2.673, 2.788, 2.83], "ωB97M-V_bond_orders": [0.24, 0.24, 0.24, 0.24, 0.24, 0.19, 0.17]}], "ωB97M-V_charges_e": {"La": 1.68, "C₂H₃O₂": -0.66, "OH": -0.58, "H₂O, on average": 0.08}, "most_positive_proton": {"on": "O", "ωB97M-V_charge_e": 0.425, "B3LYP-D4_bond_length_Å": 0.97}, "ωB97M-V_levels_eV": {"highest filled": -10.239, "lowest empty": 0.396}, "ωB97M-V_dipole_D": 5.85, "ωB97M-V_SMD_solvation_energy_kJ_per_mol": -384.1, "B3LYP-D4_zero_point_energy_kJ_per_mol": 599.8, "symmetry_number": 1, "searched": {"relaxations by the learned potential": 352, "constitutions ranked by DFT": 46, "forms that DFT began to relax": 18}, "other_forms": [{"form": "[La(C₂H₃O₂)(OH)(H₂O)₆]⁺", "spin": "singlet", "shape": "dodecahedral", "donors": {"carboxyl O of C₂H₃O₂": 1, "H₂O": 6, "OH": 1}, "free_energy_above_it_with_no_outer_waters_kJ_per_mol": {"ωB97M-V": -2.3, "PBE0-D3(BJ)": -3.3, "r²SCAN-D4": 2.6, "LC-ωPBE-D3(BJ)": -5.8}}, {"form": "[La(C₂H₃O₂)(OH)(H₂O)₄]⁺", "spin": "singlet", "shape": "pentagonal bipyramidal", "donors": {"carboxyl O of C₂H₃O₂": 2, "H₂O": 4, "OH": 1}, "free_energy_above_it_with_no_outer_waters_kJ_per_mol": {"ωB97M-V": -16.1, "PBE0-D3(BJ)": -15.2, "r²SCAN-D4": -2.1, "LC-ωPBE-D3(BJ)": -25.0}}], "B3LYP-D4_harmonic_wavenumbers_cm⁻¹": "16i 25 29 36 44 49 51 63 73 77 78 81 101 102 109 114 122 126 126 129 148 162 169 189 203 209 218 228 238 266 270 273 299 308 310 312 321 326 336 355 356 363 384 452 471 477 486 532 618 662 736 870 876 903 951 1018 1047 1344 1399 1422 1465 1527 1556 1560 1562 1570 1588 1593 1610 3040 3070 3123 3151 3159 3378 3428 3749 3758 3759 3811 3813 3814 3816 3818 3830 3838 3839", "B3LYP-D4_atoms_Å": "La 0.000 0.000 0.000; O -2.377 0.718 -2.824; C -2.887 -0.148 -2.047; C -4.284 -0.649 -2.338; O -2.286 -0.591 -1.021; H -5.001 0.108 -1.979; H -4.439 -0.764 -3.420; H -4.489 -1.595 -1.819; O 2.069 1.366 -0.383; O 2.445 -1.198 -0.600; O 0.977 -0.879 2.328; O 0.249 -0.128 -2.644; O 0.791 2.075 1.755; O -0.381 -2.641 0.034; O -1.078 2.244 -0.937; O -1.926 0.363 1.793; H 2.119 1.935 -1.164; H 2.886 -1.571 0.178; H 2.642 -0.217 -0.578; H 1.058 -0.095 2.897; H 0.421 -1.498 2.826; H 0.918 0.470 -3.009; H -0.624 0.246 -2.916; H 0.251 2.872 1.648; H 1.437 2.081 0.987; H 0.377 -3.185 -0.231; H -1.103 -2.900 -0.561; H -0.424 2.868 -1.287; H -1.551 1.882 -1.726; H -2.790 0.491 1.370; H -1.815 1.126 2.382", "forms_compared_with_outer_waters": {"about": "Each is from its own search, and as DFT left it. Their free energies are by ωB97M-V and the learned potential's vibrations, and are unsure by about 10 kJ/mol. ", "forms": [{"form": "[La(C₂H₃O₂)(OH)(H₂O)₇]⁺", "spin": "singlet", "shape": "tricapped trigonal prismatic", "donors": {"carboxyl O of C₂H₃O₂": 1, "OH": 1, "H₂O": 7}, "free_energy_kJ_per_mol": 0}, {"form": "[La(C₂H₃O₂)(OH)(H₂O)₄]⁺", "spin": "singlet", "shape": "capped octahedral", "donors": {"carboxyl O of C₂H₃O₂": 2, "H₂O": 4, "OH": 1}, "free_energy_kJ_per_mol": 31}]}, "its_clusters_with_outer_waters": [{"hydrogen_bonds_given_to_the_outer_waters": 12, "hydrogen_bonds_taken_from_them": 8, "ωB97M-V_charge_on_them_e": 0.12, "B3LYP-D4_bonds_to_the_centre_Å": {"carboxyl O of C₂H₃O₂": [2.674], "OH": [2.526], "H₂O": [2.657, 2.667, 2.669, 2.699, 2.706, 2.731, 2.742]}, "ωB97M-V_chemical_potential_less_that_with_no_outer_waters_kJ_per_mol": -22.1}], "the_first_cluster's_B3LYP-D4_atoms_Å": "La 0.000 0.000 0.000; O -2.218 0.521 -3.135; C -2.788 -0.293 -2.349; C -4.107 -0.914 -2.752; O -2.305 -0.602 -1.214; H -4.907 -0.464 -2.142; H -4.326 -0.737 -3.813; H -4.100 -1.992 -2.540; O 2.024 1.492 -0.242; O 2.110 -1.518 -0.598; O 1.110 -0.870 2.351; O 0.339 -0.386 -2.650; O -0.066 1.992 1.758; O -0.501 -2.681 0.122; O -1.043 2.138 -1.290; O -1.903 -0.276 1.851; H 2.785 1.092 -0.693; H 2.391 -2.197 0.038; H 2.914 -1.105 -0.986; H 1.881 -0.243 2.434; H 0.522 -0.674 3.096; H 1.104 0.042 -3.110; H -0.475 0.021 -3.023; H -0.959 2.299 2.027; H 0.478 2.786 1.564; H 0.279 -3.077 0.572; H -0.412 -2.927 -0.835; H -0.286 2.635 -1.679; H -1.462 1.666 -2.053; H -2.665 -0.823 1.542; H -2.295 0.591 2.090; O 2.413 0.961 -3.771; H 2.468 1.037 -4.753; H 2.108 1.831 -3.424; O 4.047 -0.045 -1.847; H 4.936 -0.319 -2.117; H 3.595 0.283 -2.662; O 2.518 1.114 -6.525; H 2.504 0.235 -6.936; H 3.329 1.526 -6.862; O 3.135 0.858 2.130; H 2.733 1.162 1.265; H 3.094 1.629 2.714; O -3.208 3.369 -0.165; H -3.137 4.332 -0.240; H -2.393 3.011 -0.599; O -2.735 2.349 2.290; H -3.015 2.796 1.448; H -3.180 2.811 3.016; O 1.357 3.015 -2.273; H 1.661 2.481 -1.467; H 1.730 3.902 -2.165; O 1.795 -3.349 1.537; H 1.952 -4.065 2.169; H 1.612 -2.535 2.066; O -3.920 -1.726 0.666; H -3.409 -1.403 -0.116; H -3.602 -2.646 0.803; O -0.283 -3.053 -2.574; H 0.460 -3.615 -2.840; H 0.029 -2.126 -2.711; O 1.867 3.838 1.004; H 1.572 4.498 0.359; H 2.061 3.019 0.467; O -2.635 -4.188 0.980; H -1.823 -3.692 0.709; H -2.493 -4.412 1.912"}], "run_times": ["a search by a learned potential (OrbMol-v2, with a cheap continuum), with single points and forces by B3LYP-D4 in C-PCM water in PySCF, 3 runs (31 to 35 atoms): 1,280 to 1,495 s each on 8 vCPUs (AMD EPYC).", "relaxation of the likeliest forms by B3LYP-D4 in C-PCM water, in PySCF, 4 runs (31 to 35 atoms): 1,170 to 2,943 s each on 16 vCPUs (AMD EPYC).", "relaxation of the likeliest forms by B3LYP-D4 in C-PCM water, in PySCF, 4 runs (26 to 29 atoms): 194 to 1,325 s each on 8 vCPUs (AMD EPYC, Intel Xeon).", "a search by a learned potential (OrbMol-v2, with a cheap continuum and a closed-shell stand-in for the centre), with single points and forces by B3LYP-D4 in C-PCM water in PySCF, 3 runs (32 to 34 atoms): 1,282 to 2,047 s each on 8 vCPUs (AMD EPYC).", "a search by a learned potential (OrbMol-v2, with a cheap continuum), with single points by B3LYP-D4 in C-PCM water in PySCF (3 atoms): 18 s on 8 vCPUs (AMD EPYC).", "relaxation of the likeliest forms by B3LYP-D4 in C-PCM water, in PySCF (3 atoms): 17 s on 4 vCPUs (AMD EPYC).", "vibrations by B3LYP-D4 in C-PCM water, in PySCF (3 atoms): 5 s on 4 vCPUs (AMD EPYC).", "def2-TZVPD single points in PySCF, in four functionals in SMD water, and in ωB97M-V also in C-PCM and a vacuum, 9 runs (3 to 28 atoms): 11 to 1,579 s each on 4 vCPUs (AMD EPYC, Intel Xeon).", "def2-TZVPD single points in PySCF, in four functionals in SMD water, and in ωB97M-V also in C-PCM and a vacuum, 7 runs (29 to 35 atoms): 647 to 977 s each on 8 vCPUs (AMD EPYC, Intel Xeon).", "vibrations by B3LYP-D4 in C-PCM water, in PySCF, 8 runs (22 to 32 atoms): 629 to 1,913 s each on 16 vCPUs (AMD EPYC, Intel Xeon).", "a search of outer waters by a learned potential (OrbMol-v2, with a cheap continuum), 4 runs (58 to 68 atoms): 1,345 to 1,891 s each on 32 vCPUs (AMD EPYC).", "relaxation with outer waters by B3LYP-D4 in C-PCM water, in PySCF, 6 runs (65 to 68 atoms): 940 to 2,548 s each on 32 vCPUs (AMD EPYC, Intel Xeon).", "a search of outer waters by a learned potential (OrbMol-v2, with a cheap continuum), with a closed-shell stand-in for the centre, 4 runs (58 to 68 atoms): 1,499 to 2,205 s each on 32 vCPUs (AMD EPYC, Intel Xeon).", "def2-TZVPD single points in PySCF, in three functionals in SMD water, 4 runs (58 to 68 atoms): 856 to 1,478 s each on 32 vCPUs (AMD EPYC, Intel Xeon).", "vibrations with outer waters by B3LYP-D4 in C-PCM water, in PySCF, 8 runs (67 to 68 atoms): 3,326 to 4,309 s each on 32 vCPUs (AMD EPYC, Intel Xeon).", "relaxation with outer waters by B3LYP-D4 in C-PCM water, in PySCF, 2 runs (58 atoms): 948 to 1,173 s each on 16 vCPUs (AMD EPYC)."]}